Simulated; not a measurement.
{"formula": "Ca2PoF2", "space_group": "I4/mmm", "property": "spin–orbit splittings at the band edges", "method": {"name": "r²SCAN with spin–orbit coupling", "program": "dft", "known_error": "In our tests on 11 semiconductors with no atom heavier than tellurium, r²SCAN's split-off energies were typically 5% under the measured ones (in Carrier and Wei, arXiv:cond-mat/0403409), while its gaps are usually too narrow, and its spin splittings have had only one test against measurement (Sakano et al., arXiv:1205.3005)."}, "notes": ["The bands, and so the gap, were made self-consistent with spin–orbit coupling, with no atom moved.", "The crystal has an inversion, which with time reversal keeps every level twofold, so no band's spins are split.", "Coordinates of k are in the reciprocal axes of the conventional cell.", "The remaining notes are on the crystal's structure and ground state.", "Nearly all the compounds of Po from which the hull is built are copies of like elements' compounds, so a missing competing phase is likelier than usual.", "Without spin–orbit coupling, the gap in r²SCAN of a compound of Pb, Bi or Po can be far wider than the real one, as it is in PbTe and Bi₂Te₃.", "With spin–orbit coupling a gap in r²SCAN is usually too narrow, so it needn't be nearer the real one than the gap without."], "values": {"r²SCAN_gap_without_the_coupling_eV": 1.68, "r²SCAN_gap_with_the_coupling_eV": 1.5, "valence_top_at": "Γ", "conduction_bottom_at": "zone-boundary point k = (0.5, 0.5, 0)", "valence_spin_splitting_meV": 0, "valence_spin_splitting_coefficient_α_eV_Å": 0, "conduction_spin_splitting_meV": 0, "conduction_spin_splitting_coefficient_α_eV_Å": 0}, "structure": {"cell": {"a": 4.02, "c": 12.569}, "sites": [["Ca", "4e", 0, 0, 0.3479], ["Po", "2a", 0, 0, 0], ["F", "4d", 0, 0.5, 0.25]], "relaxed_in": "r²SCAN", "starting_structure": "a guess, made by putting other elements into another crystal's structure, with its cell estimated from like compounds, by learned potentials and a fit to DFT's volumes"}, "ground_state": {"method": "r²SCAN", "program": "dft", "energy_above_hull_meV_per_atom": 41, "magnetic_order": "none"}, "notes_on_the_results": {"notes": ["Without the coupling, neither edge is a threefold level that lies clear of the other bands, so no split-off energy is given."]}, "run_times": {"this_property": ["r²SCAN+SOC single point with band energies (5 atoms, 100 k-points, with a search for the band edges over many further k-points): 35 s on 16 vCPUs (Intel Xeon)."]}}